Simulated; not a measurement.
{"formula": "CaIrGe", "space_group": "Pnma", "property": "plasma frequency and Fermi velocity", "method": {"name": "r²SCAN", "program": "The DFT code and BoltzTraP2 26.3.1", "known_error": "In our tests on 28 metals, its plasma frequencies missed the measured ones by 13% in the median and were mostly too high, most of all in the magnets Fe and FeSn, at 1.7 and 2.6 times the measured."}, "notes": ["BoltzTraP2 interpolated the bands from 2715 irreducible k-points. The sums over the Fermi surface are at 300 K, without spin–orbit coupling. The plasma frequency is Drude's, unscreened. All electrons are taken to have one mean free path λ, which isn't calculated. Correlations that make electrons heavier are left out."], "structure": {"cell": {"a": 7.209, "b": 4.339, "c": 7.206}, "sites": [["Ca", "4c", 0.0029, 0.25, 0.1801], ["Ir", "4c", 0.349, 0.25, 0.9311], ["Ge", "4c", 0.1949, 0.25, 0.6109]], "relaxed_in": "r²SCAN", "starting_structure": "a calculated one from the Alexandria database"}, "values": {"plasma_frequency_eV": 3.55, "rms_fermi_velocity_1e5_m_per_s": 4.43, "resistivity_times_mean_free_path_1e-16_ohm_m2": 18.0, "lowest_plasma_frequency_eV": 2.48, "highest_plasma_frequency_eV": 4.33, "resistivity_times_mean_free_path_along_best_axis_1e-16_ohm_m2": 12.5, "resistivity_times_mean_free_path_along_worst_axis_1e-16_ohm_m2": 31.0}, "ground_state": {"method": "r²SCAN", "program": "dft", "energy_above_hull_meV_per_atom": 26, "magnetic_order": "none"}, "notes_on_the_results": {"notes": ["The plasma frequency is 4.33 eV along b, 3.59 along c and 2.48 along a, with a root mean square of 3.55. On their own k-mesh, these sums have 0.46 states per eV and atom at the Fermi level.", "The resistivity times λ is 12.5 × 10⁻¹⁶ Ω m² along b, 18.3 along c and 31.0 along a, with a harmonic mean of 18.0."]}, "run_times": {"this_property": ["r²SCAN single point with band energies, 10 runs (12 atoms, 192 k-points): from 5 s (bands at 69 k-points) to 51 s (bands at 1,357 k-points) on 16 vCPUs, summing to 4.2 min.", "BoltzTraP2, band interpolation and Boltzmann transport, 5 runs (12 atoms, 6 bands): from 3 s (69 irreducible k-points) to 39 s (2,715 irreducible k-points) on 4 vCPUs, summing to 57 s.", "Together these used 72 vCPU-minutes."]}}